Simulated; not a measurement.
{"formula": "Pr2Cu2O5", "space_group": "Pbam", "property": "altermagnetism and spin splitting", "method": {"name": "r²SCAN+U (U = 3 eV on Cu)", "program": "our DFT code", "known_error": "Its classing of a given order agreed with a second analysis for all 137 antiferromagnets in our tests, so it is as sure as the calculated order and structure."}, "notes": ["The class leaves out the moments of the 4f electrons that are held in the core, and so holds only while those have no order of their own.", "The remaining notes are on the crystal's structure and ground state.", "Pr is calculated as trivalent, with its 4f electrons held in the core, so their moment and levels are left out. Its PAW file is pslibrary's, regenerated with an added f projector that was set by agreement with VASP.", "Pr's filled 4f level can really lie above the anions' bands, and narrow the gap greatly.", "In our tests on ten oxides and oxychlorides of divalent Cu, the gap in r²SCAN with a U missed measured ones by 0.4 eV on average, and was from 1.0 too narrow to 0.4 too wide.", "r²SCAN+U can choose the wrong magnetic order, or give one to a crystal that really has none."], "structure": {"cell": {"a": 5.705, "b": 10.17, "c": 3.8}, "sites": [["Pr", "4g", 0.1527, 0.1487, 0], ["Cu", "4h", 0.1932, 0.4038, 0.5], ["O", "2b", 0, 0, 0.5], ["O", "4g", 0.2237, 0.4, 0], ["O", "4h", 0.0831, 0.706, 0.5]], "relaxed_in": "r²SCAN+U (U = 3 eV on Cu)", "starting_structure": "a calculated one from the Materials Project"}, "values": {"is_altermagnet_without_4f_moments": false, "largest_spin_moment_within_a_sphere_without_4f_moments_μB": 0.6, "best_other_order_less_best_altermagnet_meV_per_magnetic_atom": -123}, "ground_state": {"method": "r²SCAN+U", "program": "our DFT code", "energy_above_hull_meV_per_atom": 17, "magnetic_order_without_4f_moments": "antiferromagnetic"}, "notes_on_the_results": {"notes": ["In the calculated order, spins are opposed in all of the Cu–Cu pairs at 2.95 Å and in all at 3.80 Å. The real crystal's pattern can be another.", "It isn't an altermagnet, since a translation takes one spin's atoms to the other's, which makes the two spins' bands the same at every k-point. Of the orders that were searched, the best altermagnet lies 123 meV per Cu higher. That compares the best order of each sort on the structure and k-points of the search's rougher runs, and so leaves out what each gains by relaxing."]}}